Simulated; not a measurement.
{"what": "The passage of one Zn atom through graphene with a 21.8° tilt boundary of pentagons and heptagons.", "series": ["Metals through graphene with a 21.8° tilt boundary of pentagons and heptagons (the metal changes)", "Zn through openings in graphene (the opening changes)"], "method": "Plane-wave PAW DFT in our DFT code, with a smooth cutoff about 390 eV, Gaussian smearing of 0.05 eV, a dipole correction and a search for lower electronic states at each minimum and top. Structures, and every value that names no other method, are from r²SCAN+rVV10 on a shifted 2×2 k-mesh, at its own lattice constant. The values of HSE06+rVV10, rev-vdW-DF2, RPBE are single points at those structures, and not their own minima or saddles. HSE06's rVV10 has our DFT code's own fitted damping. RPBE has no dispersion. Each value under energies includes the change that r²SCAN+rVV10 gave on a shifted 4×4 k-mesh. The periodic cell is neutral, with one guest, and the sheet free-standing, with no substrate, metal film or field. Energies are static, with no zero-point or thermal terms, and with collinear spin and no spin–orbit coupling.", "search": "The learned potential PET-MAD-S 1.6 proposed the structures: it dropped the atom on up to ten spots of each face (or of one, where they're alike) and put it at 16 random places in the sheet, all within 2.3 Å of the defect's middle, and relaxed 13 ways through, of which 1 had its minima relaxed in DFT. The minima and tops given here were then relaxed in r²SCAN+rVV10, with every atom free and the cell fixed, the tops by a climbing elastic band. The atom was also dropped into the widest channel in r²SCAN+rVV10 itself. The path is the lowest over all those hops, which may be joined through copies by symmetry. Hops that looked far lower than the highest weren't climbed. No path was tried on which the atom stays behind in place of one of the sheet's, so a lower route may exist. The landings and the path were chosen on the coarser k-mesh. In choosing the deepest minimum, one more within 0.15 eV of the lowest was also compared on the finer one.", "lab_check": "The barriers are unchecked, as we found no measured one for a metal's passage through a known opening. Against related measurements, mostly on supported sheets or bulk crystals, r²SCAN+rVV10 missed two of our marks. Taking a top under the free atom's energy plus 0.3 eV as passable, it gave 4 of 5 reported outcomes (3 of them inferred with DFT's help), but not the only one that was blocked, Au at bilayer silica. For K on graphene it gave a binding 46% (0.46 eV) stronger, and a height just over 7% lower, than those on graphite, against marks of 25% and 7%. It met our marks on 6 bond lengths in graphene's holes (1.2% off on average; 4 are EXAFS fits of N-doped carbon powders) and on adatoms' sites and magnetism (5 of 6 right, but not Co's site).", "known_errors": "The search can miss a lower path or minimum. A second one, with other random starts and twice the effort, moved 5 of 58 random cases' barriers by over 0.1 eV: one down by 0.4 eV (53%), and four up by 8 to 14%. Another learned potential led DFT to a barrier over 0.1 eV lower in 2 of 27 (by 4 to 5%), and to such a deeper minimum in 1 of 28 (by 7% of its binding). Cells about twice as large moved 10 barriers by 0.05 eV on average (1.5% of their mean, but 45% of the smallest), and their binding energies by up to 7%, though the cases that depend most on the k-mesh weren't among them. In 4 cases VASP, on the same structures, differed by up to 0.02 eV in the barrier (at most 8%) and up to 0.13 eV in the binding energy (29% of that one).", "definitions": "A minimum counts if the guest has pulled none of the sheet's atoms from its place and lies within 3.1 Å of the defect's axis, or else only where no other was found. A landing is the lowest such one that an atom dropped from that side relaxed into, which can lie within the sheet, or at which the proposed paths stopped at over 0.5 Å from the middle on that side, if the way from there has the same top. A barrier is the path's top over that landing, so it leaves out the energy to get away again afterwards. The binding energy is the free atom's and the empty sheet's, less that of the deepest minimum that counts, which needn't lie on the path. A height is over the sheet's middle plane, as that lies about the atom. The solid metal is hcp Zn.", "empty_sheet": {"cell": "C96", "unstrained_lattice_constant_A": 2.455, "faces_are_alike": true, "widest_straight_channel_radius_to_the_nuclei_A": 1.54, "buckling_A": 0.11, "cell_moment_muB": {"r²SCAN+rVV10": 0.0, "HSE06+rVV10": 0.0, "rev-vdW-DF2": 0.0, "RPBE": 0.0}, "work_function_of_the_upper_face_eV": 4.41, "about": "The cell holds two opposed boundaries, 9.7 Å apart, and its sides were relaxed before the guest came."}, "free_atom_moment_muB": {"r²SCAN+rVV10": 0.0, "HSE06+rVV10": 0.0, "rev-vdW-DF2": 0.0, "RPBE": 0.0}, "energies": {"barrier_from_above_eV": {"r²SCAN+rVV10": 6.96, "HSE06+rVV10": 7.8, "rev-vdW-DF2": 7.17, "RPBE": 7.16}, "binding_energy_eV": {"r²SCAN+rVV10": 0.15, "HSE06+rVV10": 0.15, "rev-vdW-DF2": 0.13, "RPBE": -0.09}, "top_over_the_free_atom_eV": {"r²SCAN+rVV10": 6.81, "HSE06+rVV10": 7.65, "rev-vdW-DF2": 7.04, "RPBE": 7.25}, "deepest_minimum_over_the_solid_metal_eV": {"r²SCAN+rVV10": 1.54}, "top_over_the_solid_metal_eV": {"r²SCAN+rVV10": 8.49}, "deepest_minimum_over_an_adatom_on_the_perfect_sheet_eV": {"r²SCAN+rVV10": 0.0, "HSE06+rVV10": 0.0, "rev-vdW-DF2": 0.0, "RPBE": -0.01}, "top_over_an_adatom_on_the_perfect_sheet_eV": {"r²SCAN+rVV10": 6.95, "HSE06+rVV10": 7.8, "rev-vdW-DF2": 7.16, "RPBE": 7.15}}, "agreement": {"barrier_from_above": "The 4 functionals span 0.84 eV (12% of r²SCAN+rVV10's value), and agree on the sign.", "binding_energy": "The 4 functionals span 0.24 eV (160% of r²SCAN+rVV10's value), and differ in sign.", "top_over_the_free_atom": "The 4 functionals span 0.84 eV (12% of r²SCAN+rVV10's value), and agree on the sign."}, "rates": {"about": "log₁₀ of the passages a second of an atom at the upper landing, by Arrhenius's law with an assumed, and not calculated, attempt frequency of 10¹³ per second. It leaves out getting away on the far side, and the atom's leaving by easier ways.", "at_100_C": {"r²SCAN+rVV10": -81.0, "HSE06+rVV10": -92.3, "rev-vdW-DF2": -83.8, "RPBE": -83.7, "spread_in_decades": 11.3}, "at_400_C": {"r²SCAN+rVV10": -39.1, "HSE06+rVV10": -45.4, "rev-vdW-DF2": -40.7, "RPBE": -40.6, "spread_in_decades": 6.3}}, "landing_from_above": {"height_A": 3.24, "nearest_neighbours_A": {"C": [3.41, 3.42, 3.65]}, "guest_hirshfeld_moment_muB": 0.0, "guest_bader_charge_e": 0.02, "largest_move_of_a_sheet_atom_A": 0.17, "cell_moment_muB": {"r²SCAN+rVV10": 0.0, "HSE06+rVV10": 0.0, "rev-vdW-DF2": 0.0, "RPBE": 0.0}, "work_function_of_the_upper_face_eV": 4.47}, "top_of_the_path": {"height_A": 0.48, "nearest_neighbours_A": {"C": [1.85, 1.92, 1.92, 1.95, 2.12]}, "guest_hirshfeld_moment_muB": 0.0, "guest_bader_charge_e": 0.97, "sheet_bonds_opened": ["C–C from 1.44 to 2.33 Å", "C–C from 1.49 to 2.79 Å"], "largest_move_of_a_sheet_atom_A": 1.15, "cell_moment_muB": {"r²SCAN+rVV10": 0.0, "HSE06+rVV10": 0.0, "rev-vdW-DF2": 0.0, "RPBE": 0.0}, "work_function_of_the_upper_face_eV": 4.53, "energy_of_bending_the_sheet_alone_eV": 10.08}, "path": {"about": "From above to below, in r²SCAN+rVV10, without the finer mesh. Energies count from the landing from above, and the images' include the smearing's entropy.", "steps": [{"minimum_eV": 0.0, "height_A": 3.24, "nearest_neighbours_A": {"C": [3.41, 3.42, 3.65]}}, {"hop": "climbed", "top_eV": 6.96, "images_height_A": [3.24, 3.28, 2.41, 0.48, -0.43, -0.75, -1.67, -3.31, -3.24], "images_eV": [0.0, 0.02, 1.19, 6.96, 6.68, 6.5, 4.6, 0.1, 0.0], "images_cell_moment_muB": [0, 0, 0, 0, 0, 0, 0, 0, 0]}, {"minimum_eV": 0.0, "height_A": -3.24, "nearest_neighbours_A": {"C": [3.41, 3.42, 3.65]}}], "crosses_this_far_from_the_axis_A": 0.2}, "structures": {"about": "Cartesian positions in Å, from r²SCAN+rVV10, of the guest and of 24 of the sheet's atoms about its way.", "cell": [[13.051, 0.0, 0.0], [0.0, 19.346, 0.0], [0.0, 0.0, 14.0]], "empty": ["C -3.27 2.38 0.04", "C -2.78 1.10 0.05", "C -1.43 0.72 0.05", "C 0.95 1.38 0.04", "C -0.44 1.71 0.04", "C 1.84 2.52 0.03", "C 1.38 3.87 0.01", "C -2.31 3.41 0.02", "C -0.92 3.08 0.02", "C 0.00 4.16 0.01", "C 3.74 -1.10 0.05", "C 3.26 2.38 0.04", "C 3.26 -2.38 0.04", "C 2.89 0.00 0.06", "C 1.50 0.00 0.05", "C 3.74 1.10 0.05", "C 1.84 -2.52 0.03", "C -0.44 -1.71 0.04", "C 0.95 -1.38 0.04", "C -0.92 -3.08 0.02", "C -1.43 -0.72 0.05", "C -3.64 0.00 0.06", "C -2.78 -1.10 0.05", "C -3.27 -2.38 0.04"], "landing_from_above": ["Zn -0.70 0.03 3.14", "C -3.27 2.38 -0.08", "C -2.78 1.10 -0.12", "C -1.43 0.72 -0.12", "C 0.95 1.39 -0.08", "C -0.44 1.71 -0.09", "C 1.84 2.52 -0.06", "C 1.38 3.87 -0.04", "C -2.31 3.41 -0.05", "C -0.92 3.08 -0.06", "C 0.00 4.16 -0.03", "C 3.74 -1.10 -0.08", "C 3.26 2.38 -0.07", "C 3.26 -2.38 -0.06", "C 2.89 0.00 -0.09", "C 1.50 0.00 -0.09", "C 3.74 1.10 -0.09", "C 1.84 -2.52 -0.05", "C -0.44 -1.71 -0.08", "C 0.95 -1.39 -0.07", "C -0.92 -3.08 -0.05", "C -1.43 -0.72 -0.11", "C -3.64 0.00 -0.11", "C -2.78 -1.10 -0.11", "C -3.27 -2.38 -0.07"], "top_of_the_path": ["Zn -0.01 0.55 0.41", "C -3.31 2.37 -0.64", "C -2.76 1.08 -0.53", "C -1.43 0.88 -0.88", "C 0.85 1.63 -0.92", "C -0.53 1.96 -1.08", "C 1.80 2.61 -0.65", "C 1.36 3.96 -0.78", "C -2.40 3.47 -0.79", "C -1.01 3.27 -0.95", "C -0.04 4.28 -0.86", "C 3.77 -1.12 0.73", "C 3.18 2.34 -0.24", "C 3.32 -2.43 0.83", "C 2.86 -0.04 0.68", "C 1.53 -0.29 0.99", "C 3.63 1.10 0.24", "C 1.93 -2.69 0.93", "C -0.40 -1.88 0.90", "C 1.03 -1.62 1.02", "C -0.90 -3.20 0.80", "C -1.32 -0.82 0.71", "C -3.53 0.02 0.04", "C -2.68 -1.04 0.49", "C -3.21 -2.33 0.57"]}, "run_times": ["relaxation with r²SCAN+rVV10 in our DFT code (2 atoms): 4 s on 8 vCPUs (AMD EPYC).", "starting structures, relaxed by the learned potential PET-MAD-S 1.6 (96 atoms): 95 s on 4 vCPUs (AMD EPYC).", "relaxation with r²SCAN+rVV10 in our DFT code (96 atoms): 37 s on 16 vCPUs (AMD EPYC).", "r²SCAN+rVV10 relaxations in our DFT code, with searches for lower electronic states, 7 runs (96 to 97 atoms): 43 to 484 s each on 16 vCPUs (AMD EPYC).", "a search for resting places and paths, by the learned potential PET-MAD-S 1.6 (97 atoms): 1,211 s on 8 vCPUs (AMD EPYC).", "r²SCAN+rVV10 climbing elastic band in our DFT code, with a search for lower electronic states at its top (97 atoms): 858 s on 16 vCPUs (AMD EPYC).", "single points in our DFT code, with searches for lower electronic states, by r²SCAN+rVV10, rev-vdW-DF2, RPBE, 5 runs (1 to 97 atoms): 28 to 409 s each on 16 vCPUs (AMD EPYC, AMD EPYC 9755).", "HSE06+rVV10 single point in our DFT code, started from r²SCAN+rVV10's, with searches for lower electronic states, 4 runs (1 to 97 atoms): 15 to 37 s each on one H200.", "single points in our DFT code, with searches for lower electronic states, by r²SCAN+rVV10 (96 atoms): 213 s on 16 vCPUs (AMD EPYC).", "r²SCAN+rVV10 relaxation of the solid metal in our DFT code (2 atoms): 16 s on 8 vCPUs (AMD EPYC)."]}